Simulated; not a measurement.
{"formula": "Eu3AuO6", "space_group": "P-1", "property": "relaxed structure and formation energy", "method": {"name": "r²SCAN", "program": "our DFT code", "known_error": "On oxides and halides in our tests, it missed measured formation enthalpies by 0.07 eV per atom and volumes by 1% on average. Its competing phases and elements may have used any of our builds. Put on one zero, their energies agreed within 0.13 meV per atom in nine of ten, but about one magnetic run in fifty ended in another state."}, "notes": ["A learned potential took the relaxation's first steps, and DFT finished it. No distortion of lower symmetry was looked for, except any that an order of spins or orbitals brings, so the crystal may be unstable against one.", "The values with spin–orbit coupling rest on a further run, with no atom moved and the spins started along c. All the others leave it out. In our tests on six compounds, our DFT code and VASP differed by 0.01 eV per atom on average in the coupling's effect on the formation energy.", "The hull is built from a list of measured and predicted phases of these elements, in the same method. Most of those were relaxed by a learned potential and then loosely by DFT, which in a few left the potential's cell as it was.", "In our tests the cohesive energies of 22 transition metals missed by 0.4 eV per atom on average, and a compound carries its elements' errors in proportion.", "A label such as Eu1 counts that element's sites, in the structure's order.", "The formation energy is relative to distorted bcc Eu (antiferromagnetic in r²SCAN), fcc Au and O₂ molecules.", "Our list of phases has no other structure of this formula, so none was compared.", "r²SCAN puts Eu's filled 4f levels too high, which narrows the gap of a compound of divalent Eu or closes it, and its volume can be 5% too small. It also binds trivalent Eu too weakly, by about 0.6 eV for each Eu atom beyond its usual error, in our test against measurement.", "Beside the open 4f shell of trivalent Ce, Eu or Yb, the gap in r²SCAN usually opens at the 4f levels, and was 4 to 8 times too narrow in our tests on five oxides.", "r²SCAN can choose the wrong magnetic order, or give one to a crystal that really has none."], "caution": "Some of these results are doubtful; see the notes after them.", "values": {"formation_energy_eV_per_atom": -2.47, "energy_above_hull_meV_per_atom": 0, "cohesive_energy_eV_per_atom": 5.17, "band_gap_eV": 0.12, "gap_is_direct": false, "least_direct_gap_eV": 0.16, "density_g_per_cm3": 8.72, "volume_Å3_per_atom": 14.26, "magnetic_order": "ferromagnetic", "kind_of_order_is_decided_in_this_method": true, "net_moment_μB_per_formula_unit": 18.0, "formation_energy_with_spin_orbit_eV_per_atom": -2.501, "band_gap_with_spin_orbit_eV": 0.11, "dimensions_of_bonding": 3, "is_polar": false, "nearest_neighbours_Å": {"Au–O": 1.99, "Eu–O": 2.25}, "neighbours": {"Eu1": "8 O (4 at 2.35, 2 at 2.36 and 2 at 3.07 Å) [distorted EuO₈ cube]", "Eu2": "7 O at 2.25 to 2.57 Å", "Au": "4 O (2 at 1.99 and 2 at 2.01 Å) [AuO₄ square]", "O1": "1 Au at 1.99 Å and 3 Eu (1 at 2.36, 1 at 2.37 and 1 at 2.39 Å)", "O2": "1 Au at 2.01 Å and 4 Eu (3 at 2.40 to 2.57 and 1 at 3.07 Å)", "O3": "4 Eu (1 at 2.25 and 3 at 2.35 Å)"}, "shortest_distances_of_other_pairs_Å": {"Eu–Au": 3.23, "Eu–Eu": 3.55, "Au–Au": 3.73}, "lowest_mixture_of_other_formulas": [{"formula": "Eu2O3", "space_group": "Ia-3", "share_of_atoms": 0.5, "formation_energy_eV_per_atom": -3.137}, {"formula": "EuAuO3", "space_group": "Pbcm", "share_of_atoms": 0.5, "formation_energy_eV_per_atom": -1.767, "structure_is_by_analogy": true}], "energy_above_that_mixture_meV_per_atom": -18}, "measured": ["Measured at an unlisted temperature: a = 3.701 Å, b = 5.613 Å, c = 7.065 Å, α = 90.84°, β = 102.96° and γ = 90.91° (Figulla-Kroschel et al., Zeitschrift für anorganische und allgemeine Chemie, 2001; COD 1510134). The relaxed volume is 0.3% smaller. In the measured cell, the relaxed fractional coordinates put every atom within 0.06 Å of its measured place.", "Measured: volume 14.30 Å³/atom (diffraction)."], "structure": {"cell": {"a": 3.732, "b": 5.598, "c": 7.016, "alpha": 91.1, "beta": 103.29, "gamma": 90.82}, "sites": [["Eu", "1a", 0, 0, 0], ["Eu", "2i", 0.3867, 0.4741, 0.7313], ["Au", "1b", 0, 0, 0.5], ["O", "2i", 0.1269, 0.7884, 0.2943], ["O", "2i", 0.16, 0.2976, 0.3833], ["O", "2i", 0.4859, 0.7456, 0.9801]], "relaxed_in": "r²SCAN", "before_relaxation": {"source": "a measured one from the Crystallography Open Database", "space_group": "P-1", "cell": {"a": 3.701, "b": 5.613, "c": 7.065, "alpha": 90.84, "beta": 102.96, "gamma": 90.91}, "sites": [["Eu", "1a", 0, 0, 0], ["Eu", "2i", 0.388, 0.478, 0.7379], ["Au", "1b", 0, 0, 0.5], ["O", "2i", 0.13, 0.797, 0.293], ["O", "2i", 0.162, 0.303, 0.385], ["O", "2i", 0.484, 0.741, 0.978]]}}, "notes_on_the_results": {"notes": ["Through its 8 O, Eu1 shares edges with 10 Eu and 2 Au, and corners with 2 Eu. Through its 7 O, Eu2 shares edges with 9 Eu and 1 Au, and corners with 1 Eu and 3 Au. Through its 4 O, Au shares edges with 4 Eu, and corners with 6 Eu.", "The relaxed crystal is itself among the listed phases, one from the Materials Project, and the Materials Project or the COD lists a sample in its space group.", "Its Eu has a moment of about 6 μB, which marks it as trivalent, or nearly so. The real trivalent ion has no moment in its ground state, since its orbital moment, which is left out here, cancels its spin. r²SCAN also puts its one empty majority-spin 4f level at or just above the Fermi level, which closes any real gap or makes it far too narrow.", "The band gap is indirect, from the zone-boundary point k = (0, 0.5, −0.5) to Γ. Both edges of the gap belong to the majority spin. The least direct gap within one spin lies at a point near k = (0, 0.12, 0.21). Here k is in the reciprocal axes of the conventional cell.", "Spin–orbit coupling changes the gap by at most a third, and on average narrows the direct gaps by under a third of the least one, so the bands are taken not to be inverted by it."]}, "run_times": {"relaxation_and_ground_state": ["Our DFT code, r²SCAN single point (10 atoms, 72 k-points, spin-polarised): 19 s on 4 vCPUs (AMD EPYC).", "Our DFT code, r²SCAN single point, 24 runs (spin-polarised): from 8 s (10 atoms, 128 k-points, light settings) to 42 s (20 atoms, 160 k-points) on 16 vCPUs (AMD EPYC), summing to 7.4 min.", "Our DFT code, r²SCAN relaxation, 2 runs (spin-polarised): 38 s (10 atoms, 256 k-points, 6 steps) and 81 s (20 atoms, 160 k-points, 5 steps) on 16 vCPUs (AMD EPYC).", "Our DFT code, r²SCAN single point with band energies, 2 runs (10 atoms, 320 k-points, spin-polarised): 23 s (bands at 69 k-points) and 31 s (bands at 426 k-points) on 16 vCPUs (AMD EPYC).", "Our DFT code, r²SCAN single point with band energies (10 atoms, 84 k-points, bands at 19 k-points, spin-polarised): 28 s on 4 vCPUs (AMD EPYC).", "Our DFT code, r²SCAN+SOC single point with band energies, 2 runs (10 atoms, 84 k-points): 2.5 min (bands at 19 k-points) and 6.6 min (with a search for the band edges over many further k-points) on 16 vCPUs (AMD EPYC).", "Together these used 5.2 vCPU-hours."]}}